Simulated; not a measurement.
{"formula": "Sn3As2P", "space_group": "I4/mmm", "property": "relaxed structure and formation energy", "method": {"name": "r²SCAN", "program": "dft", "known_error": "On compounds other than oxides and halides in our tests, it missed measured formation enthalpies by 0.06 eV per atom and volumes by 1.6% on average. Its competing phases and elements may have used any of our builds. Put on one zero, their energies agreed within 0.13 meV per atom in nine of ten, but about one magnetic run in fifty ended in another state."}, "notes": ["A learned potential took the relaxation's first steps, and DFT finished it. No distortion of lower symmetry was looked for, except any that an order of spins or orbitals brings, so the crystal may be unstable against one.", "The values with spin–orbit coupling rest on a further run, with no atom moved. All the others leave it out.", "The hull is built from a list of measured and predicted phases of these elements, in the same method. Most of those were relaxed by a learned potential and then loosely by DFT, which in a few left the potential's cell as it was.", "The states at the Fermi level are averaged over about 0.1 eV.", "A label such as Sn1 counts that element's sites, in the structure's order.", "Our list of phases has no other structure of this formula, so none was compared.", "r²SCAN puts grey tin, the reference for Sn, about 0.1 eV per atom too far below white tin, the metal (against the real difference in Mehl et al., arXiv:2010.07168). So a metal's formation energy can be about 0.1 eV too high for each Sn atom, as our fit to measured intermetallics also finds, with a wide scatter. That changes its energy above the hull only where elemental Sn is a competing phase."], "values": {"formation_energy_eV_per_atom": -0.029, "energy_above_hull_meV_per_atom": 40, "cohesive_energy_eV_per_atom": 3.18, "band_gap_eV": 0.0, "states_at_fermi_level_per_eV_per_atom": 0.31, "unenhanced_sommerfeld_coefficient_mJ_per_K2_per_mol_of_atoms": 0.74, "density_g_per_cm3": 6.45, "volume_Å3_per_atom": 23.04, "magnetic_order": "none", "formation_energy_with_spin_orbit_eV_per_atom": -0.023, "band_gap_with_spin_orbit_eV": 0.0, "states_at_fermi_level_with_spin_orbit_per_eV_per_atom": 0.32, "dimensions_of_bonding": 3, "is_polar": false, "nearest_neighbours_Å": {"Sn–P": 2.77, "Sn–As": 2.84}, "neighbours": {"Sn1": "2 As at 2.84 Å and 4 P at 2.85 Å [SnAs₂P₄ octahedron]", "Sn2": "1 P at 2.77 Å and 5 As (4 at 2.85 and 1 at 2.92 Å) [SnPAs₅ octahedron]", "As": "6 Sn (1 at 2.84, 4 at 2.85 and 1 at 2.92 Å)", "P": "6 Sn (2 at 2.77 and 4 at 2.85 Å)"}, "shortest_distances_of_other_pairs_Å": {"Sn–Sn": 3.97}, "lowest_mixture_of_other_formulas": [{"formula": "SnAs", "space_group": "C2/m", "share_of_atoms": 0.667, "formation_energy_eV_per_atom": -0.077, "structure_is_by_analogy": true}, {"formula": "SnP", "space_group": "P-3", "share_of_atoms": 0.333, "formation_energy_eV_per_atom": -0.053, "structure_is_from": "our own calculations"}], "energy_above_that_mixture_meV_per_atom": 40}, "structure": {"cell": {"a": 4.026, "c": 17.053}, "sites": [["Sn", "2a", 0, 0, 0], ["Sn", "4e", 0, 0, 0.3377], ["As", "4e", 0, 0, 0.1665], ["P", "2b", 0, 0, 0.5]], "relaxed_in": "r²SCAN", "before_relaxation": {"source": "a calculated one from the Alexandria database", "space_group": "I4/mmm", "cell": {"a": 4.05, "c": 17.209}, "sites": [["Sn", "2a", 0, 0, 0], ["Sn", "4e", 0, 0, 0.338], ["As", "4e", 0, 0, 0.1672], ["P", "2b", 0, 0, 0.5]]}}, "notes_on_the_results": {"notes": ["Through its 2 As and 4 P, Sn1 shares edges with 12 Sn, and corners with 6 Sn (Sn–P/As–Sn 180°). Through its 5 As and 1 P, Sn2 shares edges with 12 Sn, and corners with 6 Sn (Sn–P/As–Sn 177 to 180°).", "The formation energy is relative to grey Sn, black As (not its usual form) and black P (measured enthalpies usually start from red P or else from white P, which lies higher).", "No moments survive from a start with parallel spins."]}, "run_times": {"relaxation_and_ground_state": ["The learned potential PET-MAD, first guess at the structure, which DFT may not use (6 atoms): 14 s on 4 vCPUs (AMD EPYC).", "r²SCAN single point, 4 runs (6 atoms): from 3 s (243 k-points, light settings) to 9 s (64 k-points, spin-polarised) on 4 vCPUs (AMD EPYC), summing to 24 s.", "r²SCAN relaxation (6 atoms, 243 k-points, 4 steps): 10 s on 4 vCPUs (AMD EPYC).", "r²SCAN single point with band energies (6 atoms, 400 k-points, bands at 157 k-points): 16 s on 4 vCPUs (AMD EPYC).", "r²SCAN single point with density of states (6 atoms, 147 k-points, 1,176-point k-mesh for the density of states): 13 s on 4 vCPUs (AMD EPYC).", "r²SCAN+SOC single point with density of states (6 atoms, 147 k-points, 1,176-point k-mesh for the density of states): 12 s on 16 vCPUs (AMD EPYC).", "Together these used 8.3 vCPU-minutes."]}}